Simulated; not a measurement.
{"formula": "K2Mo2O7", "space_group": "P-1", "property": "relaxed structure and ground state", "method": {"name": "r²SCAN+D3", "program": "dft", "in_general": "The crystal is relaxed with density functional theory in a plane-wave PAW code, using r²SCAN+D3, with spin. That is r²SCAN, a meta-GGA functional, with the D3(BJ) correction for dispersion forces. DFT starts from a learned potential's guess (PET-MAD or PET-OMat) where that lies near the starting structure, and from the starting structure too where the guess goes far. A few collinear magnetic orders are tried wherever a moment survives, and the relaxation keeps the starting symmetry unless such an order lowers it. All this is at 0 K, for perfectly ordered crystals, without zero-point energy, spin–orbit coupling or a Hubbard U. D3 adds an attraction between pairs of atoms, whose strength goes by their elements and their numbers of neighbours. It is used with Becke–Johnson damping and without its three-body term. D4 has one, but its pair terms differ too, since they depend on charges and have other fitted numbers. In the binding between layers, chains or molecules, that difference outweighed the triples in about half of 38 crystals that we compared. For some elements the pairs' strength can change abruptly with the number of neighbours, which put steps of up to 75 meV per atom in the energies of their measured crystals as we scaled the cells. Such steps turned up with Cr, Mn, Fe, Co, Ni, Ge, Mo, Tc, Ru, Pd, In, Sn, W, Re, Tl and Pb, though seldom with some of them."}, "notes": ["The dispersion term of r²SCAN+D3 can change abruptly with an atom's number of neighbours. As we scaled measured crystals' cells, this put steps of up to 13 meV per atom in the energies of some with Mo. We didn't check this crystal or its elements' references for such a step. One could make its cell and energy wrong."], "structure": {"cell": {"a": 6.92, "b": 7.196, "c": 7.499, "alpha": 82.51, "beta": 67.82, "gamma": 85.38}, "sites": [["K", "2i", 0.1937, 0.3374, 0.3479], ["K", "2i", 0.2655, 0.881, 0.0647], ["Mo", "2i", 0.2469, 0.4147, 0.8148], ["Mo", "2i", 0.3263, 0.8494, 0.5532], ["O", "2i", 0.0207, 0.5871, 0.1419], ["O", "2i", 0.1125, 0.9626, 0.7109], ["O", "2i", 0.2154, 0.7054, 0.4507], ["O", "2i", 0.3212, 0.2697, 0.985], ["O", "2i", 0.3517, 0.6513, 0.7667], ["O", "2i", 0.3738, 0.315, 0.5975], ["O", "2i", 0.4449, 0.0304, 0.3559]], "relaxed_in": "r²SCAN+D3", "starting_structure": "a measured one from the Crystallography Open Database", "before_relaxation": {"space_group": "P-1", "cell": {"a": 6.95, "b": 7.24, "c": 7.51, "alpha": 82.5, "beta": 68, "gamma": 88}, "sites": [["K", "2i", 0.191, 0.3342, 0.3467], ["K", "2i", 0.2627, 0.8816, 0.0627], ["Mo", "2i", 0.255, 0.4122, 0.8045], ["Mo", "2i", 0.328, 0.8496, 0.5528], ["O", "2i", 0.0159, 0.5869, 0.1488], ["O", "2i", 0.1211, 0.9584, 0.7163], ["O", "2i", 0.211, 0.7072, 0.4487], ["O", "2i", 0.3221, 0.2749, 0.9817], ["O", "2i", 0.3384, 0.6463, 0.7686], ["O", "2i", 0.3829, 0.3165, 0.5852], ["O", "2i", 0.4449, 0.0365, 0.355]]}}, "values": {"volume_Å3_per_atom": 15.57, "density_g_per_cm3": 3.7, "formation_energy_eV_per_atom": -2.258, "band_gap_eV": 3.77, "least_direct_gap_eV": 3.77, "magnetic_order": "none"}, "measured": ["Measured at an unlisted temperature: a = 6.950 Å, b = 7.240 Å, c = 7.510 Å, α = 82.50°, β = 68.00° and γ = 88.00° (Kristallografiya 16, 742, 1971; COD 1530332). The relaxed volume is 1.4% smaller. In the measured cell, the relaxed fractional coordinates put every atom within 0.10 Å of its measured place."], "notes_on_the_results": {"notes": ["Relaxed K₂Mo₂O₇: space group P-1, 22 atoms in the primitive cell, 15.57 Å³ per atom, 3.70 g/cm³", "Neighbours: K1 has 8 O (7 at 2.60 to 2.94 and 1 at 3.32 Å) [1 more O at 3.49 Å]. K2 has 9 O at 2.68 to 3.21 Å. Mo1 has 4 O at 1.74 to 1.84 Å [MoO₄ tetrahedron, angles 105 to 114°]. Mo2 has 6 O (3 at 1.73 to 1.82 and 3 at 2.05 to 2.27 Å) [MoO₆ octahedron, uneven bonds, angles 76 to 104°]. O1 has 1 Mo at 1.76 Å and 2 K at 2.68 and 2.72 Å. O2 has 1 Mo at 1.73 Å and 3 K (1 at 2.76, 1 at 3.18 and 1 at 3.32 Å). O3 and O4 have 1 Mo at 1.74 Å and 3 K at 2.62 to 2.91 Å. O5 has 2 Mo at 1.84 and 2.05 Å (124° apart) and 2 K at 2.81 and 2.94 Å. O6 has 2 Mo at 1.75 and 2.27 Å (139° apart) and 1 K at 2.60 Å. O7 has 2 Mo at 1.82 and 2.22 Å (103° apart) and 3 K (1 at 2.71, 1 at 3.05 and 1 at 3.21 Å). The shortest Mo–Mo distance is 3.17 Å, K–K 3.53 Å and K–Mo 3.72 Å.", "Formation energy: −2.258 eV per atom, from bcc K (space group Im-3m), bcc Mo (space group Im-3m) and O₂ molecules.", "Magnetism: no moments survive from a start with parallel spins.", "Band gap (r²SCAN+D3): 3.77 eV, direct, at a point near k = (0.56, 0.33, 0.49). The valence bands are as high at the zone-boundary point k = (0.5, 0.5, 0.5), to within 0.01 eV. Here k is in the reciprocal axes of the conventional cell."]}, "run_times": {"this_calculation": ["The learned potential PET-MAD, first guess at the structure, which DFT may not use (22 atoms): 13 s on 4 vCPUs (Intel Xeon).", "r²SCAN+D3 single point, 2 runs (22 atoms): 12 s (36 k-points, spin-polarised) and 14 s (120 k-points) on 16 vCPUs (Intel Xeon).", "r²SCAN+D3 relaxation (22 atoms, 36 k-points, 8 steps): 8 s on 16 vCPUs (AMD EPYC).", "r²SCAN+D3 single point with band energies, 2 runs (22 atoms, 36 k-points): 9 s (bands at 23 k-points) and 13 s (bands at 126 k-points) on 16 vCPUs.", "s-dftd3, D3 dispersion energies at several volumes (22 atoms): 1 s on 4 vCPUs (AMD EPYC).", "Together these used 16 vCPU-minutes."]}}